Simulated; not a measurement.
{"formula": "C18H16N2O2", "space_group": "Pnc2", "property": "Bader charges", "method": {"name": "r²SCAN+rVV10, with Bader's analysis of the density", "program": "our DFT code", "known_error": "In our tests on over 100 crystals, our DFT code's and VASP's mean charges of an element differed by 0.01 e in the median, and by about 0.3 e at most, in perchlorates, where our DFT code's match a calculation with all the electrons."}, "notes": ["Sites are numbered by element in the order of the structure's list, and are given only where an element's atoms differ by 0.05 e or more.", "A Bader charge is not an oxidation state: in a salt it's usually smaller, and in an alloy it also counts how the atoms share the space.", "Our own script averages the atoms' charges, and gives any maximum of the density on a bond between two like atoms of a non-metal or metalloid to those atoms.", "The remaining notes are on the crystal's structure and ground state.", "In a crystal of molecules, the gap in r²SCAN+rVV10 was typically 35 to 45% narrower than by G₀W₀ in our tests."], "values": {"mean_charges_e": {"C": 0.22, "H": 0.06, "O": -1.22, "N": -1.2}, "charges_of_unlike_sites_e": {"C1": -0.03, "C2": 0.01, "C3": -0.03, "C4": -0.04, "C5": -0.04, "C6": 1.43, "C7": 0.33, "C8": -0.02, "C9": 0.33, "H1": 0.02, "H2": 0.08, "H3": 0.05, "H4": 0.04, "H5": 0.07, "H6": 0.05, "H7": 0.07, "H8": 0.1}, "mean_basin_volumes_Å3": {"C": 9.1, "H": 6.5, "O": 18.5, "N": 11.5}}, "structure": {"cell": {"a": 7.234, "b": 12.64, "c": 7.264}, "sites": [["C", "4c", 0.0459, 0.1814, 0.0117], ["C", "4c", 0.127, 0.7418, 0.4686], ["C", "4c", 0.1364, 0.6494, 1], ["C", "4c", 0.2826, 0.6906, 0.3973], ["C", "4c", 0.2964, 0.5935, 0.9589], ["C", "4c", 0.3178, 0.0224, 0.4943], ["C", "4c", 0.4107, 0.0328, 0.1698], ["C", "4c", 0.4461, 0.745, 0.3615], ["C", "4c", 0.453, 0.6473, 0.8943], ["H", "4c", 0.0245, 0.1301, 0.1313], ["H", "4c", 0.0178, 0.6082, 0.0566], ["H", "4c", 0.0876, 0.1312, 0.8964], ["H", "4c", 0.1595, 0.235, 0.0449], ["H", "4c", 0.2757, 0.6066, 0.3666], ["H", "4c", 0.2898, 0.5161, 0.643], ["H", "4c", 0.4162, 0.0942, 0.0648], ["H", "4c", 0.4346, 0.2042, 0.805], ["O", "4c", 0.2858, 0.061, 0.6457], ["N", "4c", 0.3885, 0.083, 0.3503]], "relaxed_in": "r²SCAN+rVV10", "starting_structure": "a measured one from the Crystallography Open Database"}, "ground_state": {"method": "r²SCAN+rVV10", "program": "our DFT code", "energy_above_hull_meV_per_atom": 192, "magnetic_order": "none"}, "run_times": {"this_property": ["Our DFT code, r²SCAN+rVV10 single point with Bader charges (76 atoms, 75 k-points): 45 s on 16 vCPUs (Intel Xeon)."]}}